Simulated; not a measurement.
{"formula": "CdZnSe2", "space_group": "R3m", "property": "point defect", "of": {"defect": "Li on Zn's site"}, "method": {"name": "HSE06 supercell at one k-point, with the atoms held where r²SCAN+rVV10 left them after a search in PBEsol, and corrected for its size", "program": "VASP 6.6.1, with our DFT code for the band gap and the permittivities, and pydefect 0.10.1 for the correction"}, "notes": ["Charges from +1 to −1 were calculated, in a supercell of 48 atoms whose images lie 11.0 Å apart. There, at one mean-value k-point, away from Γ, VASP relaxed nine defect structures with PBEsol, and then, with r²SCAN+rVV10, the best at each charge that the defect held. A relaxation stops, often at its first step in the second functional, once it is predicted to gain under 4 meV more in the first or 8 meV in the second, and that gain is counted. One that runs out of steps may have up to 50 meV left. The size correction (after Kumagai and Oba) uses a static permittivity of 9.6 to 10.0 by axis.", "Only the nearest neighbours are listed, so longer bonds may be left out.", "A shallow level's depth isn't the hybrid's own, since the model takes its mass and permittivity from the study in r²SCAN.", "The remaining notes are on the crystal's structure and ground state.", "The gap in r²SCAN+rVV10 is typically 20 to 30% too narrow, by our tests."], "caution": "Some of these results are doubtful; see the notes after them.", "structure": {"cell": {"a": 4.135, "c": 20.51}, "sites": [["Cd", "3a", 0, 0, 0], ["Zn", "3a", 0, 0, 0.4974], ["Se", "3a", 0, 0, 0.1282], ["Se", "3a", 0, 0, 0.6161]], "relaxed_in": "r²SCAN+rVV10", "starting_structure": "a calculated one from the Materials Project"}, "values": {"host_band_gap_eV": 1.73, "stable_charges": [0, -1], "transition_levels": [{"charges": "0/-1", "above_valence_band_eV": 0.09, "below_conduction_band_eV": 1.64, "kind": "shallow acceptor"}]}, "ground_state": {"method": "r²SCAN+rVV10", "program": "our DFT code", "energy_above_hull_meV_per_atom": 27, "magnetic_order": "none"}, "notes_on_the_results": {"notes": ["VASP then ran HSE06 on two of the defect's structures and on the perfect cell, with the atoms held. Those are the states that were stable in r²SCAN or might become so, and the hybrid hasn't tested any other charge. The valence-band top is the perfect cell's highest level, moved by r²SCAN's step from its k-point to the true top, and the gap of 1.7 eV is HSE06's by our DFT code.", "As the Fermi level rises through the gap, the defect's charge goes from 0 to −1. (0/−1) is shallow: no deeper state of its hole was found, and a hydrogen-like model with a calculated band mass of 0.62 free-electron masses binds it by roughly 0.086 eV. No positive state was found to be stable in the gap.", "Counting from the valence-band top, the study from r²SCAN+rVV10's energies, in the same gap, has (0/−1) shallow, about 0.086 eV from the valence-band top by a hydrogen-like model.", "At a charge of −1, it has 4 Se at 2.47 to 2.56 Å, where Zn had 4 Se at 2.43 to 2.50 Å.", "In HSE06 some of the charge is in a band at a charge of 0, so that state is left out.", "These further numbers aren't settled. A state at a charge of 0 isn't counted, since some of the charge is in a band. If it is counted, then by HSE06's own states, at 0 and −1, (0/−1) lies 0.15 eV above the valence-band top. The energy of so spread a hole depends on the cell. At its one k-point, the perfect crystal's highest filled level lies 0.16 eV below the valence-band top, and the hole gains up to 0.11 eV by exchange with itself.", "The remaining notes are on the crystal's structure and ground state.", "Another structure of this formula, one built by analogy in space group I-42d, lies 23 meV per atom below the crystal."], "on_the_method": {"known_error": "Only two deep acceptors' levels were checked, which were 0.06 and 0.13 eV deeper than measured."}}, "run_times": {"this_property": ["Our DFT code, r²SCAN single point, 2 runs (4 atoms): 5 s (108 k-points) and 7 s (392 k-points) on 4 vCPUs (AMD EPYC).", "Our DFT code, r²SCAN single point with band energies, 2 runs (4 atoms, 108 k-points): 4 s (bands at 3 k-points) and 7 s (bands at 68 k-points) on 4 vCPUs (AMD EPYC).", "Our DFT code, HSE06 single point (4 atoms, 196 k-points): 29 s on 16 vCPUs (Intel Xeon).", "Our DFT code, r²SCAN single point with band energies (4 atoms, 196 k-points, bands at 4 k-points): 8 s on 4 vCPUs (Intel Xeon).", "Our DFT code, r²SCAN DFPT Γ-point phonons, permittivity and Born charges with their ground state (4 atoms, 256 k-points, 864-point k-mesh for the density and further k-points of its own for the field's response): 17 s on 16 vCPUs (AMD EPYC).", "pydefect, finite-size charge corrections, 9 runs: 2 to 3 s each on 4 vCPUs (AMD EPYC), summing to 20 s.", "Its runs, timed or not, include those on the perfect crystal, and the semilocal search for the defect's structures."]}}